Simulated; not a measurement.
{"formula": "ZnMnO3", "space_group": "Pnma", "property": "relaxed structure and formation energy", "method": {"name": "r²SCAN+U (U = 1.7 eV on Mn)", "program": "dft", "known_error": "On oxides and halides with a U in our tests, it missed measured formation enthalpies by 0.03 eV per atom and volumes by 1% on average. Its competing phases and elements may have used any of our builds. Put on one zero, their energies agreed within 0.13 meV per atom in nine of ten, but about one magnetic run in fifty ended in another state."}, "notes": ["A learned potential took the relaxation's first steps, and DFT finished it. No distortion of lower symmetry was looked for, except any that an order of spins or orbitals brings, so the crystal may be unstable against one.", "The hull is built from a list of measured and predicted phases of these elements, in the same method. Most of those were relaxed by a learned potential and then loosely by DFT, which in a few left the potential's cell as it was.", "The energies of the metals with a U, and of O₂, F₂ and Cl₂, each have a shift that is fitted to measured formation enthalpies.", "A label such as O1 counts that element's sites, in the structure's order.", "The formation energy is relative to hcp Zn, Mn's fitted energy and O₂'s fitted energy.", "In our tests on oxides, the gap in r²SCAN with a U missed measured ones by 0.5 eV on average, and was about as often too wide as too narrow.", "r²SCAN+U can choose the wrong magnetic order, or give one to a crystal that really has none."], "caution": "Some of these results are doubtful; see the notes after them.", "values": {"formation_energy_eV_per_atom": -1.741, "energy_above_hull_meV_per_atom": 88, "band_gap_eV": 1.76, "gap_is_direct": false, "least_direct_gap_eV": 1.87, "density_g_per_cm3": 5.01, "volume_Å3_per_atom": 11.16, "magnetic_order": "ferromagnetic", "kind_of_order_is_decided_in_this_method": false, "net_moment_μB_per_formula_unit": 3.0, "dimensions_of_bonding": 3, "is_polar": false, "nearest_neighbours_Å": {"Mn–O": 1.87, "Zn–O": 1.88}, "neighbours": {"Zn": "5 O (4 at 1.88 to 2.05 and 1 at 2.46 Å)", "Mn": "6 O at 1.87 to 1.94 Å [MnO₆ octahedron, angles 80 to 101°]", "O1": "1 Mn at 1.87 Å and 3 Zn (2 at 1.98 and 1 at 2.05 Å)", "O2": "3 Mn (1 at 1.92 and 2 at 1.94 Å) and 1 Zn at 2.46 Å", "O3": "1 Zn at 1.88 Å and 2 Mn at 1.90 Å"}, "shortest_distances_of_other_pairs_Å": {"Mn–Mn": 2.91, "Zn–Zn": 2.93, "Zn–Mn": 3.13}, "lowest_mixture_of_other_formulas": [{"formula": "Zn2Mn3O8", "space_group": "Pmn2_1", "share_of_atoms": 0.65, "formation_energy_eV_per_atom": -1.84, "structure_is_by_analogy": true}, {"formula": "Zn2MnO4", "space_group": "P4_322", "share_of_atoms": 0.35, "formation_energy_eV_per_atom": -1.81, "structure_is_by_analogy": true}], "energy_above_that_mixture_meV_per_atom": 88}, "structure": {"cell": {"a": 9.446, "b": 2.934, "c": 8.053}, "sites": [["Zn", "4c", 0.1095, 0.25, 0.0943], ["Mn", "4c", 0.0694, 0.25, 0.6334], ["O", "4c", 0.025, 0.25, 0.8601], ["O", "4c", 0.0631, 0.25, 0.3947], ["O", "4c", 0.3037, 0.25, 0.1434]], "relaxed_in": "r²SCAN+U (U = 1.7 eV on Mn)", "before_relaxation": {"source": "a calculated one from the Alexandria database", "space_group": "Pnma", "cell": {"a": 9.568, "b": 3.002, "c": 8.223}, "sites": [["Zn", "4c", 0.11, 0.25, 0.0923], ["Mn", "4c", 0.069, 0.25, 0.6334], ["O", "4c", 0.0224, 0.25, 0.8607], ["O", "4c", 0.0635, 0.25, 0.3957], ["O", "4c", 0.304, 0.25, 0.1449]]}}, "notes_on_the_results": {"notes": ["Through its 5 O, Zn shares edges with 2 Zn and 2 Mn, and corners with 2 Zn (Zn–O–Zn 96°) and 4 Mn. Through its 6 O, Mn shares edges with 2 Zn and 4 Mn, and corners with 4 Zn.", "Another structure of this formula, one from the Materials Project in space group R-3, lies 81 meV per atom below the crystal. That structure has a formation energy of −1.822 eV per atom and 9.8 Å³ per atom, and is listed with 10 atoms in its primitive cell. On its own mesh of k-points, that structure's gap is 2.1 eV in r²SCAN+U (a full calculation may find another magnetic order, and a gap that differs by about 1 eV).", "The magnetic order is undecided, since the lowest states are too close to rank with confidence.", "The gap depends on the order: in r²SCAN+U and on the same k-points, another state, with opposed spins and no net moment, has a gap that is 0.07 eV wider.", "Occupations of the d shells' natural orbitals, out of 1 for each spin, with U = 1.7 eV on Mn: Mn, majority 0.99 × 3, 0.50, 0.49 and minority 0.31 × 2, 0.13 × 2, 0.09.", "The band gap is indirect, from the zone-boundary point k = (0, 0, 0.5) to a point near k = (0.33, 0.3, 0). Both edges of the gap belong to the majority spin. The least direct gap within one spin lies at the zone-boundary point k = (0.5, 0, 0.5). Here k is in the reciprocal axes of the conventional cell."]}, "run_times": {"relaxation_and_ground_state": ["The learned potential PET-OMat, first guess at the structure, which DFT may not use (20 atoms): 11 s on 4 vCPUs (AMD EPYC).", "r²SCAN+U single point, 10 runs (20 atoms): from 12 s (48 k-points, light settings) to 25 s (48 k-points, spin-polarised, light settings) on 4 vCPUs (AMD EPYC), summing to 3.0 min.", "r²SCAN+U single point, 8 runs (spin-polarised): from 12 s (40 atoms, 24 k-points, light settings) to 32 s (80 atoms, 18 k-points, light settings) on 16 vCPUs, summing to 2.1 min.", "r²SCAN+U relaxation (20 atoms, 40 k-points, spin-polarised, 7 steps): 15 s on 16 vCPUs (AMD EPYC).", "r²SCAN+U single point with band energies, 2 runs (20 atoms, 180 k-points, spin-polarised): 17 s (bands at 25 k-points) and 23 s (bands at 76 k-points) on 16 vCPUs (AMD EPYC).", "Together these used 61 vCPU-minutes."]}}